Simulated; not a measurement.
{"series": "On α-AlF₃(01-12) at its sixfold site, a reagent hands one acac to one Al atom, and leaves with one of the surface's halogen atoms", "what_changes": "the reagent", "about": "These values are gathered from the members' own records, and the series may have further members that aren't given here. A pair of members is compared in the methods that have both. The methods disagree on it if two put it in opposite orders, each by more than any stated margin, and it's otherwise too close to tell if one is within that margin. Signs are counted likewise. A percentage is null where the mean size is within the margin. Agreement between methods doesn't show that they're right.", "quantities": [{"quantity": "the adsorption energy, in eV", "methods_and_checks": ["A model of a step in thermal atomic layer etching. Materials and reagents are varied systematically, so this pair needn't be a known or workable etch. A star marks what is bound to the surface. Each gas is the one written molecule, though some would condense or form dimers, as those of Al and Ga do strongly. Plane-wave PAW DFT on slabs in the DFT code, with no zero-point terms. A learned potential proposed the structures, r²SCAN+rVV10 converged them, and any other method is a single point on those. This sort missed our check against the temperatures at which chlorosilanes begin to exchange Cl for F on fluoride powders, which tests only an order. Over 14 cases, the path's highest point over the free reagent in r²SCAN+rVV10 put 16 of 22 like pairs (73%) in the measured order, where the mark was 75% and chance gives 50%. No other reagent or sort of surface was tested. Si(CH₃)₄, which doesn't react, lay above SiCl₄ on 5 of the 5 fluorides that have both values, where the mark was 5 of 6. No single step's measured barrier was found. RPBE has no dispersion term, so can put a state that dispersion binds, as it does a large adsorbed molecule, far too high. The methods' agreement is therefore also counted without it. A search with twice the effort and another seed led DFT to a highest saddle or a product over 0.1 eV lower in 8 of 28 repeated cases (by up to 1.19 eV), and to another sort of outcome in 3. On bare oxides alone, it found a lower one in 4 of 7. "], "members": [{"member": "Hacac", "note": "F* + Hacac → acac* + HF. acac is acetylacetonate. Its own record lists a doubt.", "r²SCAN+rVV10": -2.41, "HSE06-D3(BJ)": -2.22, "rev-vdW-DF2": -2.08, "RPBE": -0.99, "ωB97M-V": -2.38}, {"member": "Sn(acac)₂", "note": "F* + Sn(acac)₂ → acac* + SnF(acac). acac is acetylacetonate. Its own record lists a doubt. The gas binds more strongly once one of its Sn–O bonds has opened, which the adsorption energy doesn't count.", "r²SCAN+rVV10": -1.69, "HSE06-D3(BJ)": -1.65, "rev-vdW-DF2": -1.27, "RPBE": -0.11, "ωB97M-V": -1.62}], "agreement": {"margin": 0.03, "all methods but RPBE": {"on_each_member's_sign": {"agree": 2, "disagree": 0}, "on_each_pair's_order": {"agree": 1, "disagree": 0}}, "all methods": {"on_each_member's_sign": {"agree": 2, "disagree": 0}, "on_each_pair's_order": {"agree": 1, "disagree": 0}}, "HSE06-D3(BJ) against r²SCAN+rVV10": {"on_each_member's_sign": {"agree": 2, "disagree": 0}, "on_each_pair's_order": {"agree": 1, "disagree": 0}, "mean_difference": 0.115, "mean_absolute_difference_as_percent_of_the_mean_size": 5.6, "mean_absolute_difference_in_changes_between_members_as_percent_of_their_mean_size": 20.8}, "rev-vdW-DF2 against r²SCAN+rVV10": {"on_each_member's_sign": {"agree": 2, "disagree": 0}, "on_each_pair's_order": {"agree": 1, "disagree": 0}, "mean_difference": 0.375, "mean_absolute_difference_as_percent_of_the_mean_size": 18.3, "mean_absolute_difference_in_changes_between_members_as_percent_of_their_mean_size": 12.5}, "ωB97M-V against r²SCAN+rVV10": {"on_each_member's_sign": {"agree": 2, "disagree": 0}, "on_each_pair's_order": {"agree": 1, "disagree": 0}, "mean_difference": 0.05, "mean_absolute_difference_as_percent_of_the_mean_size": 2.4, "mean_absolute_difference_in_changes_between_members_as_percent_of_their_mean_size": 5.6}, "RPBE against r²SCAN+rVV10": {"on_each_member's_sign": {"agree": 2, "disagree": 0}, "on_each_pair's_order": {"agree": 1, "disagree": 0}, "mean_difference": 1.5, "mean_absolute_difference_as_percent_of_the_mean_size": 73.2, "mean_absolute_difference_in_changes_between_members_as_percent_of_their_mean_size": 22.2}}}, {"quantity": "the reaction energy, in eV", "methods_and_checks": ["A model of a step in thermal atomic layer etching. Materials and reagents are varied systematically, so this pair needn't be a known or workable etch. A star marks what is bound to the surface. Each gas is the one written molecule, though some would condense or form dimers, as those of Al and Ga do strongly. Plane-wave PAW DFT on slabs in the DFT code, with no zero-point terms. A learned potential proposed the structures, r²SCAN+rVV10 converged them, and any other method is a single point on those. This sort missed our check against the temperatures at which chlorosilanes begin to exchange Cl for F on fluoride powders, which tests only an order. Over 14 cases, the path's highest point over the free reagent in r²SCAN+rVV10 put 16 of 22 like pairs (73%) in the measured order, where the mark was 75% and chance gives 50%. No other reagent or sort of surface was tested. Si(CH₃)₄, which doesn't react, lay above SiCl₄ on 5 of the 5 fluorides that have both values, where the mark was 5 of 6. No single step's measured barrier was found. RPBE has no dispersion term, so can put a state that dispersion binds, as it does a large adsorbed molecule, far too high. The methods' agreement is therefore also counted without it. A search with twice the effort and another seed led DFT to a highest saddle or a product over 0.1 eV lower in 8 of 28 repeated cases (by up to 1.19 eV), and to another sort of outcome in 3. On bare oxides alone, it found a lower one in 4 of 7. "], "members": [{"member": "Hacac", "note": "F* + Hacac → acac* + HF. acac is acetylacetonate. The surface after is in the lowest form that was found with the ligand on that atom, and not the path's own. Its own record lists a doubt.", "r²SCAN+rVV10": -1.25, "rev-vdW-DF2": -1.05, "RPBE": -0.24, "HSE06-D3(BJ)": -1.23, "ωB97M-V": -1.33}, {"member": "Sn(acac)₂", "note": "F* + Sn(acac)₂ → acac* + SnF(acac). acac is acetylacetonate. The surface after is in the lowest form that was found with the ligand on that atom, and not the path's own. Its own record lists a doubt.", "r²SCAN+rVV10": -1.48, "rev-vdW-DF2": -1.31, "RPBE": -0.81, "HSE06-D3(BJ)": -1.45, "ωB97M-V": -1.48}], "agreement": {"margin": 0.03, "all methods but RPBE": {"on_each_member's_sign": {"agree": 2, "disagree": 0}, "on_each_pair's_order": {"agree": 1, "disagree": 0}}, "all methods": {"on_each_member's_sign": {"agree": 2, "disagree": 0}, "on_each_pair's_order": {"agree": 1, "disagree": 0}}, "rev-vdW-DF2 against r²SCAN+rVV10": {"on_each_member's_sign": {"agree": 2, "disagree": 0}, "on_each_pair's_order": {"agree": 1, "disagree": 0}, "mean_difference": 0.185, "mean_absolute_difference_as_percent_of_the_mean_size": 13.6, "mean_absolute_difference_in_changes_between_members_as_percent_of_their_mean_size": 13.0}, "HSE06-D3(BJ) against r²SCAN+rVV10": {"on_each_member's_sign": {"agree": 2, "disagree": 0}, "on_each_pair's_order": {"agree": 1, "disagree": 0}, "mean_difference": 0.025, "mean_absolute_difference_as_percent_of_the_mean_size": 1.8, "mean_absolute_difference_in_changes_between_members_as_percent_of_their_mean_size": 4.3}, "ωB97M-V against r²SCAN+rVV10": {"on_each_member's_sign": {"agree": 2, "disagree": 0}, "on_each_pair's_order": {"agree": 1, "disagree": 0}, "mean_difference": -0.04, "mean_absolute_difference_as_percent_of_the_mean_size": 2.9, "mean_absolute_difference_in_changes_between_members_as_percent_of_their_mean_size": 34.8}, "RPBE against r²SCAN+rVV10": {"on_each_member's_sign": {"agree": 2, "disagree": 0}, "on_each_pair's_order": {"agree": 1, "disagree": 0}, "mean_difference": 0.84, "mean_absolute_difference_as_percent_of_the_mean_size": 61.5, "mean_absolute_difference_in_changes_between_members_as_percent_of_their_mean_size": 147.8}}}]}